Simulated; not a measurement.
{"formula": "Sn2GeS4", "space_group": "Cm", "property": "refractive index and optical absorption", "method": {"name": "r²SCAN+rVV10 by independent particles, moved to HSE06's gap, without excitons, local fields, phonons or spin–orbit coupling", "program": "dft", "known_error": "In our tests on 54 crystals with direct gaps over 1.2 eV, it missed the refractive index measured below the gap by 3% on average, while Abbe numbers were about a quarter too high, and absorption near the edge was often only half the measured."}, "notes": ["Coordinates of k are in the reciprocal axes of the conventional cell."], "caution": "The crystal's structure or ground state is in some doubt; see the notes after the results.", "structure": {"cell": {"a": 9.268, "b": 7.533, "c": 6.166, "beta": 119.34}, "sites": [["Sn", "4b", 0, 0.2298, 0], ["Ge", "2a", 0.3647, 0, 0.4625], ["S", "2a", 0.3454, 0, 0.083], ["S", "2a", 0.6079, 0, 0.8245], ["S", "4b", 0.2518, 0.2545, 0.4674]], "relaxed_in": "r²SCAN+rVV10", "starting_structure": "a calculated one from the Alexandria database"}, "values": {"refractive_index_at_long_wavelengths": 2.93, "electronic_permittivity": 8.59, "refractive_index_at_589_nm": 3.64, "refractive_index_at_589_nm_by_polarisation": {"at 18° from a": 2.86, "along b": 3.33, "at 47° from c": 4.52}, "birefringence_at_long_wavelengths": 0.72, "birefringence_at_589_nm": 1.658, "abbe_number": null, "onset_of_direct_absorption_at_1_per_μm_eV": 1.61, "onset_above_band_gap_eV": 0.71, "onset_of_direct_absorption_at_10_per_μm_eV": 2.19, "direct_absorption_at_589_nm_per_μm": 6.6, "efficiency_of_an_ideal_solar_cell_0.5_μm_thick_by_direct_absorption_percent": 15.6}, "ground_state": {"method": "r²SCAN+rVV10", "program": "dft", "energy_above_hull_meV_per_atom": 85, "magnetic_order": "none"}, "notes_on_the_results": {"notes": ["Every transition is moved up by 0.36 eV, which makes the least direct gap 1.18 eV, as in HSE06. The band gap in HSE06 is 0.90 eV, and without phonons nothing is absorbed between the two.", "The transition across r²SCAN+rVV10's least direct gap, at the zone-boundary point k = (1, 0, −0.5), is weak: its Kane energy 2|p|²/m is 0.36 eV, as a mean over polarisations. The first transition at that point whose mean Kane energy is 1 eV or more lies 1.26 eV higher.", "Direct absorption that is under 1 per μm, but can still matter in a thick piece, begins at the least direct gap of 1.18 eV.", "Some polarisation reaches 1 per μm at 1.47 eV, and at 2.00 eV all of them do, a spread of 0.53 eV. The first polarisation lies along b and the last at 18° from a, 90° apart.", "Up to 8 eV, the mean ε₂, smoothed by 0.1 eV, has peaks of 7.6 at 2.5 eV and 11 at 4.6 eV.", "Light of 589 nm lies above the direct gap, so the index there is the real part of a complex one, which we haven't tested and which can change fast with the wavelength. The mean index doesn't rise from 656 nm to 486, where it is 3.48 and 3.33, so it has no Abbe number.", "Sunlight (AM1.5G) offers 52.1 mA/cm² above the band gap of 0.90 eV, of which a film 500 nm thick on a mirror, with no reflection at its front, absorbs 28.4 by direct transitions. With only the radiative loss of a perfect absorber with that gap, a film's efficiency would be 15.6%.", "The onsets share the error of HSE06's gap. In our tests on 27 semiconductors to which it gave under 1 eV, HSE06 missed the measured gap by 0.2 eV on average.", "The remaining notes are on the crystal's structure and ground state.", "Another structure of this formula, one built by analogy with a form of Sn₂SiS₄, in space group P2_1/c, lies 63 meV per atom below the crystal.", "At its size, the gap in r²SCAN+rVV10 is typically 20 to 40% too narrow, by our tests, and can be under half the real one."]}, "run_times": {"this_property": ["HSE06 single point with band energies (7 atoms, 80 k-points, bands at 5 k-points): 18 s on 16 vCPUs (AMD EPYC).", "r²SCAN+rVV10 single point with independent-particle optics (7 atoms, 180 k-points, 68 bands, k·p interpolation between the k-points): 57 s on 4 vCPUs (AMD EPYC).", "r²SCAN+rVV10 single point with independent-particle optics (7 atoms, 180 k-points, 1 k-point for the optics, 12 empty bands): 35 s on 4 vCPUs (AMD EPYC).", "Together these used 11 vCPU-minutes."]}}